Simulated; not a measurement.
{"film": "amorphous In–Ga–Zn oxide (In:Ga:Zn = 1:1:4)", "defect": "one H in an oxygen vacancy", "series": "Single H atoms in oxygen vacancies in amorphous In–Ga–Zn oxide (In:Ga:Zn = 1:1:4), from site to site", "method": "Plane-wave PAW DFT in our DFT code, at the one k-point (¼, ¼, ¼) and at the film's own fixed lattice. r²SCAN found the structures, with the middle of a smooth cutoff at 330 eV in the searches and then at 540 eV. HSE06, DD-PBE0 and HISS are single points at those structures, at 510 eV. DD-PBE0 has 1/ε∞ = 0.272 of exact exchange, by the film's calculated ε∞, and HISS is a double range-separated hybrid. An even number of electrons was relaxed without spin, and then tested for a lower magnetic state in r²SCAN, but in the hybrids only at saddles with a narrow gap. \"HSE06, relaxed\" is no single point, but has each structure converged again in HSE06. At each charge DFT relaxed starting structures about the site, and for a full shell that stayed there a learned potential proposed more. The lowest form at the site was taken, which needn't be the lowest in the cell. Where hops were searched, it then settled, step by step, into any lower minimum that it reaches with its electrons kept, either over less than 0.2 eV or, if that minimum is no hop away, by a way no higher than its lowest hop. Values are for the settled form unless they say otherwise. Only forms with the H on metal were searched, and a hydroxyl beside trapped electrons may lie lower. Further electrons count as the defect's if a metal within 4.2 Å of the H has a good share of them, so their trap may be a new bond beside it. Some starts at −1 moved metals or an O by 1 to 3 Å to make room for one, and how fast such a form arises is unknown. The learned potential followed up only the first round of those starts, and only where that gave a new or lower form. A formation energy has the Fermi level at the conduction edge, counts O from ½O₂ and H from ½H₂ at rest, and has Kumagai and Oba's correction for a charge's images. A level (q/q′) is the Fermi level at which those charges tie. Levels are counted from the same method's conduction edge in the perfect cell, with its atoms at rest, so a negative one is in the gap and a positive one in the band. That edge is at Γ, from a 2×2×2 mesh. Electrons that spread over more than a quarter of the atoms are the band's, and give no value. Atoms' shares and charges, lengths and harmonic wavenumbers are r²SCAN's. A free energy adds the ideal gas and three modes for each atom that comes or goes, and no other change in the film's vibrations or edges. To see whether the glass itself had relaxed, each full shell's form was undone, with any missing O put back in the best of up to 25 holes. A form one hop away wasn't, and may include such a gain. It's the end of one of the lowest few hops, and others may end lower. In, Ga and Zn count as bonded to O within 2.65, 2.35 and 2.5 Å, and to H within 2.45, 2.2 and 2.25. A bond to O is broken or made if it passes that by 0.15 Å on both sides. Coordinates are in Å from the O, the vacant site, the H or the middle of two H.", "film's_making": "The film is modelled by 6 cubic, periodic and stoichiometric cells of 156 atoms, with no surface and no hydrogen of their own. A learned potential cooled each from a melt, at 10 K/ps from 1,900 to 700 K, at no pressure. 2 more of this film's cells were dropped for beginning to crystallise. r²SCAN relaxed the cells to zero pressure, though a cube keeps a shear stress of about 1 GPa, and aged them: it put a vacancy (neutral, and +2) or a proton at each O, or a hydride beside each metal atom, relaxed, undid that and relaxed again, and kept any form that was over 0.04 eV lower with no O–O or metal–metal bond. A wider search can still find lower ones. A sputtered or ALD film isn't made so, and its structure may differ.", "known_errors": "At 34 sites r²SCAN's search was repeated with twice the effort and another seed. Of their 60 forms, 49 kept their energy within 0.05 eV. Seven came out lower, by up to 0.4 eV (about 30% of r²SCAN's gap), and four higher, by up to 0.75. Forms in five compositions were relaxed again in cells eight times as large, in r²SCAN at the lower cutoff and with no new search. Some bare vacancies then gave their electrons to the band, and fell by 0.4 to 1.5 eV (30% of r²SCAN's gap or more), so the small cell can hold forms that a film wouldn't. They were all three neutral ones whose filled level lay within 0.3 eV of the conduction edge, three of 13 from there to 0.7, and seven of nine at +1 within 0.6, but none of 13 deeper forms. With electrons kept at the defect, 39 levels moved by 0.05 eV (root mean square; 4% of that gap), and 81 formation energies by 0.06, but 20 others, in which more than five atoms move over 0.5 Å, by 0.18 (15%). At the same structures, 16 r²SCAN levels differed in VASP by 0.04 eV, and 40 formation energies by 0.07 (root mean squares; 3 and 5% of the gap). From each method's conduction edge, 29 levels lay on average 0.57 eV higher in r²SCAN than in the RPA with G₀W₀'s edge, and 0.40 higher in HSE06 (19 and 14% of G₀W₀'s gap). DD-PBE0's and HISS's differed from the RPA's by 2 and 5% of it (root mean squares), though their gaps are 17% wider. Those tests were made before starts that rearrange the film were added at −1. With about twice the starts, that form's energy then stayed within 0.05 eV at 11 of 16 sites, fell at two, by up to 0.7 eV (about half of r²SCAN's gap), and rose at three, by up to 0.5. In cells eight times as large, 20 forms with two electrons trapped beside one H were relaxed again too. Five of the nine whose filled level lay over r²SCAN's conduction edge or within 0.3 eV of it gave them to the band, but none of 11 deeper ones. With their electrons kept, their levels moved by 0.05 eV (root mean square; 3% of r²SCAN's gap). ", "lab_check": "We found no measured thermodynamic level or formation energy of this defect in an amorphous film, so those and their trends with composition are unchecked. In crystalline ZnO, r²SCAN makes H on an O site a shallow donor, as is observed. Five of hydrogen's harmonic wavenumbers in crystalline ZnO and In₂O₃ were 5.3% from measured ones in r²SCAN (root mean square, with the stretches' anharmonicity taken out), which just misses our bar of 5%. This defect's two were 8% low and 5% high. HSE06's gap of amorphous InGaZnO₄ is 21% under measured ones, and DD-PBE0's and HISS's are 8 to 9% over.", "cell": {"atoms": "In12 Ga12 Zn48 O84", "side_Å": 12.49, "film's_density_g/cm³": 5.7}, "site": "cell 1, site 103 (Zn4), an O that was chosen at random, apart from its cell's others", "that_O_in_the_perfect_film": {"its_metals_(and_how_many_O_each_has)": "Zn at 1.99 Å (4 O), Zn at 2.03 Å (5 O), Zn at 2.04 Å (4 O), Zn at 2.09 Å (4 O)", "Bader_charge_e": -1.3, "electron's_potential_energy_over_the_mean_at_O_eV": -0.02, "atoms_within_3.5_Å_xyz": "O 0.00 0.00 0.00; Zn 0.06 -0.29 -1.97; Zn 0.04 -1.98 0.45; Zn -1.79 0.92 0.30; Zn 0.70 1.96 -0.22; Zn 2.44 0.24 1.20; O 2.03 -1.78 1.21; O -1.15 2.75 -0.31; O 1.75 2.11 1.43; O -0.14 1.46 -2.80; O -1.37 -1.54 -2.44; O -2.18 -2.40 -0.15; O -3.01 0.51 -1.14; O -2.49 0.54 2.06; O 1.70 -1.15 -2.64; In -1.26 -0.73 3.10; O -0.63 -2.56 2.27"}, "cell's_gap_eV": {"r²SCAN": 1.2, "HSE06": 2.38, "DD-PBE0": 3.29, "HISS": 3.28, "HSE06, relaxed": 2.43}, "calculated_static_permittivity_in_the_correction": 12.2, "charges": [{"charge": "+1", "starting_structures": "27", "hydrogen_is": "H on metal", "hydrogen": [{"nearest_O_Å": 2.728, "its_metals": "Zn at 1.70 Å (3 O), Zn at 1.79 Å (4 O)", "Bader_charge_e": -0.45}], "from_the_chosen_site_Å": 0.39, "film's_change": {"furthest_move": "Zn by 0.89 Å", "move_over_0.5_Å": "1 Zn", "bonds_made": "1 Zn–O"}, "atoms_within_3.5_Å_xyz": "H 0.00 0.00 0.00; Zn -0.01 0.06 -1.70; Zn -0.07 -1.70 0.55; Zn 0.57 2.62 -0.10; O 1.94 -1.39 1.32; Zn 2.44 0.61 1.33; O -1.44 -1.15 -2.27; O -2.25 -2.06 0.01; O 1.61 -0.77 -2.48; O -0.21 1.79 -2.57; Zn -2.55 1.85 0.59; O 0.52 -3.14 -0.68; O 1.62 2.41 1.52; O -0.66 -2.24 2.38; Ga -2.98 -0.88 -1.25; O -2.59 0.64 2.07; O -3.10 0.93 -1.03; O -1.30 3.16 -0.13; In -1.30 -0.43 3.22", "H's_wavenumbers_cm⁻¹": [1295, 918, 619], "formation_energy_eV": {"r²SCAN": 3.11, "HSE06": 3.19, "DD-PBE0": 3.59, "HISS": 3.76, "HSE06, relaxed": 3.21}, "of_which_the_images'_correction_in_r²SCAN_eV": 0.11, "to_add_for_a_free_energy_eV": {"for its O, against 0.2 bar of O₂": {"100 °C": -0.38}, "for its H, against 0.05 bar of H₂": {"100 °C": 0.29, "250 °C": 0.41}, "note": "Those two gases can't be in equilibrium together. In H₂, water sets a far lower potential for O, which wasn't calculated."}}, {"charge": "0", "starting_structures": "8, of which 6 gave electrons to the conduction band", "hydrogen_is": "H on metal", "hydrogen": [{"nearest_O_Å": 2.735, "its_metals": "Zn at 1.69 Å (3 O), Zn at 1.73 Å (4 O)", "Bader_charge_e": -0.45}], "trapped_electrons": {"of_the_highest_filled_level": "In with 3 O has 21% (and gains 0.38 e), Zn with 3 O has 11% (and gains 0.17 e)", "closest_of_those_metals": "In–Zn at 2.87 Å, against 3.62 in the perfect film"}, "from_the_chosen_site_Å": 0.5, "film's_change": {"furthest_move": "O by 3.07 Å", "move_over_0.5_Å": "7 O, 1 In and 3 Zn", "bonds_broken": "1 In–O, 1 Ga–O and 4 Zn–O", "bonds_made": "1 Ga–O and 6 Zn–O"}, "trapped_electrons'_Kohn–Sham_level_eV": {"r²SCAN": 0.11, "HSE06": -0.35, "DD-PBE0": -1.13, "HISS": -0.77, "HSE06, relaxed": -0.47}, "formation_energy_eV": {"r²SCAN": 5.56, "HSE06": 5.48, "DD-PBE0": 5.55, "HISS": 5.94, "HSE06, relaxed": 5.46}}, {"charge": "−1", "starting_structures": "118, of which 72 gave electrons to the conduction band, 8 trapped their charge elsewhere in the film and 5 went to another place or bonding", "hydrogen_is": "H on metal", "hydrogen": [{"nearest_O_Å": 2.58, "its_metals": "Zn at 1.74 Å (3 O), Zn at 1.79 Å (4 O)", "Bader_charge_e": -0.46}], "trapped_electrons": {"of_the_highest_filled_level": "Ga with 3 O has 19% (and gains 0.65 e), Zn with 3 O has 17% (and gains 0.43 e)", "closest_of_those_metals": "Ga–Zn at 2.44 Å, against 3.13 in the perfect film"}, "from_the_chosen_site_Å": 0.95, "film's_change": {"furthest_move": "O by 2.28 Å", "move_over_0.5_Å": "1 O and 1 Zn", "bonds_broken": "1 Ga–O and 3 Zn–O", "bonds_made": "3 Zn–O"}, "atoms_within_3.5_Å_xyz": "H 0.00 0.00 0.00; Zn -1.09 1.33 -0.23; Zn 0.56 -1.69 -0.15; In -0.67 -0.31 2.42; O 2.04 0.80 -1.36; O -1.93 1.09 1.55; O -0.15 -2.21 1.67; Zn 0.80 0.10 -2.66; O -1.61 -2.12 -0.82; O 2.55 -1.44 0.55; O -2.33 0.90 -1.67; Zn 2.98 0.66 0.41; Ga -2.28 -0.88 -2.05; O 0.91 0.92 2.98; O -0.48 3.09 -0.89; O -0.68 -1.09 -3.00; Zn 1.59 2.71 -1.17", "H's_wavenumbers_cm⁻¹": [1359, 771, 609], "trapped_electrons'_Kohn–Sham_level_eV": {"r²SCAN": 0.0, "HSE06": -0.61, "DD-PBE0": -1.42, "HISS": -1.11, "HSE06, relaxed": -0.71}, "formation_energy_eV": {"r²SCAN": 4.88, "HSE06": 4.57, "DD-PBE0": 4.23, "HISS": 4.62, "HSE06, relaxed": 4.53}, "of_which_the_images'_correction_in_r²SCAN_eV": 0.11, "to_add_for_a_free_energy_eV": {"for its O, against 0.2 bar of O₂": {"100 °C": -0.38}, "for its H, against 0.05 bar of H₂": {"100 °C": 0.28}, "note": "Those two gases can't be in equilibrium together. In H₂, water sets a far lower potential for O, which wasn't calculated."}}], "level_(+1/−1)_from_the_conduction_edge_eV": {"r²SCAN": 0.89, "HSE06": 0.69, "DD-PBE0": 0.32, "HISS": 0.43, "HSE06, relaxed": 0.66}, "stable_charge_at_the_conduction_edge,_before_any_hop": {"r²SCAN": "+1", "HSE06": "+1", "DD-PBE0": "+1", "HISS": "+1", "HSE06, relaxed": "+1"}, "those_methods_agree_on_it": true, "formation_energy_of_this_site's_vacancy_with_no_H,_before_any_settling_elsewhere,_by_charge_eV": {"+2": {"r²SCAN": 3.82, "HSE06": 4.11, "DD-PBE0": 4.92, "HISS": 5.17, "HSE06, relaxed": 4.15}, "0": {"r²SCAN": 3.98, "HSE06": 3.83, "DD-PBE0": 3.9, "HISS": 4.3, "HSE06, relaxed": 3.82}}, "energy_of_filling_it_from_H₂,_for_each_H,_with_electrons_at_the_conduction_edge_eV": {"from charge 0 to +1": {"r²SCAN": -0.87, "HSE06": -0.64, "DD-PBE0": -0.3, "HISS": -0.54, "HSE06, relaxed": -0.61}, "from charge +2 to +1": {"r²SCAN": -0.71, "HSE06": -0.91, "DD-PBE0": -1.33, "HISS": -1.41, "HSE06, relaxed": -0.93}}, "notes": ["At charge 0, in r²SCAN, HSE06 and relaxed HSE06, the highest filled level lies over the conduction edge or within 0.6 eV of it, so in a larger cell the band may take its electrons.", "At charge 0, the search's lowest form didn't keep its electrons at the full cutoff, so this is the next that did, which lay 1.04 eV higher in the search.", "At charge −1, in r²SCAN, the highest filled level lies over the conduction edge or within 0.3 eV of it, so in a larger cell the band may take its electrons.", "At charge −1, a start whose charge was trapped further off, and so doesn't count as this defect's, lay 0.2 eV lower in the search."], "note_on_the_runs": "A run of rough relaxations has up to four, with the time of all and the steps of the longest.", "run_times": ["rough r²SCAN relaxations of a search, in our DFT code, 20 runs (156 atoms): 57 to 420 s each on 8 vCPUs (AMD EPYC).", "relaxations with a learned potential, and not DFT, 2 runs (156 atoms): 6 s each on one shared H100.", "rough r²SCAN relaxations of a search, in our DFT code, 56 runs (156 atoms): 89 to 2,622 s each on 4 vCPUs (AMD EPYC, AMD EPYC 9755, Intel Xeon).", "r²SCAN relaxation and single point, in our DFT code, 5 runs (156 atoms): 217 to 1,060 s each on 8 vCPUs (AMD EPYC, AMD EPYC 9755, Intel Xeon).", "single points in HSE06, DD-PBE0, HISS, with the search for lower states, in our DFT code, 4 runs (156 atoms): 41 to 130 s each on one H100.", "HSE06 relaxation and single point, in our DFT code, 4 runs (156 atoms): 24 to 52 s each on one H100.", "single points in HSE06, DD-PBE0, HISS, with the search for lower states, in our DFT code, 2 runs (156 atoms): 35 to 42 s each on one H200.", "HSE06 relaxation and single point, in our DFT code, 2 runs (156 atoms): 19 to 21 s each on one H200.", "r²SCAN force constants by finite differences, in our DFT code, 3 runs (156 atoms): 209 to 269 s each on 8 vCPUs (AMD EPYC, AMD EPYC 9755).", "the molecule O₂ in each method, in our DFT code (2 atoms): 50 s on one H200.", "the molecule H₂ in each method, in our DFT code (2 atoms): 51 s on one H200.", "rough r²SCAN relaxations of a search, in our DFT code (156 atoms): 11 s on one H200.", "r²SCAN relaxation and single point, in our DFT code (156 atoms): 15 s on one H200.", "single points in r²SCAN, HSE06, DD-PBE0, HISS, with the search for lower states, in our DFT code (156 atoms): 98 s on one H200.", "single points in HSE06, with the search for lower states, in our DFT code (156 atoms): 32 s on one H200."]}